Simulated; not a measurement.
{"formula": "SrGaSiH", "space_group": "P3m1", "property": "relaxed structure and formation energy", "method": {"name": "r²SCAN", "program": "dft", "known_error": "On compounds other than oxides and halides in our tests, it missed measured formation enthalpies by 0.06 eV per atom and volumes by 1.6% on average. Its competing phases and elements may have used any of our builds. Put on one zero, their energies agreed within 0.13 meV per atom in nine of ten, but about one magnetic run in fifty ended in another state."}, "notes": ["A learned potential took the relaxation's first steps, and DFT finished it. No distortion of lower symmetry was looked for, except any that an order of spins or orbitals brings, so the crystal may be unstable against one.", "The hull is built from a list of measured and predicted phases of these elements, in the same method. Most of those were relaxed by a learned potential and then loosely by DFT, which in a few left the potential's cell as it was.", "The formation energy leaves out zero-point energy, which matters with so much hydrogen.", "Our list of phases has no other structure of this formula, so none was compared."], "values": {"formation_energy_eV_per_atom": -0.511, "energy_above_hull_meV_per_atom": 0, "cohesive_energy_eV_per_atom": 3.42, "band_gap_eV": 0.7, "gap_is_direct": false, "least_direct_gap_eV": 1.46, "density_g_per_cm3": 4.13, "volume_Å3_per_atom": 18.73, "magnetic_order": "none", "dimensions_of_bonding": 3, "is_polar": true, "nearest_neighbours_Å": {"Ga–H": 1.74, "Ga–Si": 2.46, "Sr–H": 2.46}, "neighbours": {"Sr": "3 H at 2.46 Å, 3 Si at 3.28 Å and 3 Ga at 3.29 Å [3 more Si at 3.66 Å]", "Ga": "1 H at 1.74 Å, 3 Si at 2.46 Å and 3 Sr at 3.29 Å", "Si": "3 Ga at 2.46 Å and 3 Sr at 3.28 Å [3 more Sr at 3.66 Å]", "H": "1 Ga at 1.74 Å and 3 Sr at 2.46 Å [HGaSr₃ tetrahedron, angles 102 to 116°]"}, "lowest_mixture_of_other_formulas": [{"formula": "Sr2Ga3Si", "space_group": "Fmmm", "share_of_atoms": 0.375, "formation_energy_eV_per_atom": -0.607, "structure_is_from": "OQMD"}, {"formula": "SrH2", "space_group": "Pnma", "share_of_atoms": 0.281, "formation_energy_eV_per_atom": -0.661, "structure_is_from": "the Materials Project"}, {"formula": "Si", "share_of_atoms": 0.188}, {"formula": "SrGa2H2", "space_group": "P-3m1", "share_of_atoms": 0.156, "formation_energy_eV_per_atom": -0.515, "structure_is_from": "the Materials Project"}], "energy_above_that_mixture_meV_per_atom": -17}, "measured": ["Measured: volume 19.00 Å³/atom (diffraction)."], "structure": {"cell": {"a": 4.164, "c": 4.987}, "sites": [["Sr", "1a", 0, 0, 0], ["Ga", "1b", "1/3", "2/3", 0.4499], ["Si", "1c", "2/3", "1/3", 0.5525], ["H", "1b", "1/3", "2/3", 0.1006]], "relaxed_in": "r²SCAN", "before_relaxation": {"source": "a calculated one from the Materials Project", "space_group": "P3m1", "cell": {"a": 4.202, "c": 4.948}, "sites": [["Sr", "1a", 0, 0, 0], ["Ga", "1b", "1/3", "2/3", 0.4492], ["Si", "1c", "2/3", "1/3", 0.5528], ["H", "1b", "1/3", "2/3", 0.0885]]}}, "notes_on_the_results": {"notes": ["Through its 3 H, Sr shares corners with 6 Sr (Sr–H–Sr 116°). That count leaves out Ga and Si.", "The formation energy is relative to fcc Sr (ferromagnetic in r²SCAN, unlike the real metal; the moments lower that metal by about 8 meV per Sr atom), α-Ga, diamond Si and H₂ molecules.", "The relaxed crystal is itself among the listed phases, one from the Materials Project, and the Materials Project or the COD lists a sample in its space group.", "No moments survive from a start with parallel spins.", "The band gap is indirect, from A to M. The least direct gap lies at M.", "At its size, the gap in r²SCAN is typically 20 to 40% too narrow, by our tests, and can be under half the real one."]}, "run_times": {"relaxation_and_ground_state": ["r²SCAN single point, 2 runs (4 atoms): 10 s (144 k-points, spin-polarised) and 13 s (486 k-points) on 4 vCPUs.", "r²SCAN relaxation (4 atoms, 288 k-points, 6 steps): 11 s on 4 vCPUs (Intel Xeon 6975P-C).", "r²SCAN single point with band energies, 2 runs (4 atoms, 448 k-points): 4 s (bands at 28 k-points) and 9 s (bands at 196 k-points) on 4 vCPUs.", "Together these used 3.1 vCPU-minutes."]}}